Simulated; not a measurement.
{"formula": "Na3YBr6", "space_group": "P2_1/c", "property": "electronic permittivity and Born charges", "method": {"name": "HSE06 perturbation theory, with the ions held, on the structure from r²SCAN+rVV10", "program": "dft", "known_error": "In our tests of HSE06 on 19 crystals without moments, the electronic permittivity was typically 2% from the measured one, and at worst 35% too low."}, "notes": ["The indices and the reflectance, at normal incidence, hold well below the gap and above the vibrations, and the polarisability is by Clausius and Mossotti's relation. A single permittivity is a mean over directions, and the single index and the reflectance follow from the mean electronic permittivity. The principal indices are listed lowest first, and the birefringence is their spread.", "Tensors have x along a and y in the plane of a and b, and a Born tensor is that of the atom at its site's listed position, with a row for each direction of the field. An element's sites are numbered in the structure's order.", "The structure's stability wasn't tested in HSE06.", "The remaining notes are on the crystal's structure and ground state.", "The gap of a halide in r²SCAN+rVV10 is typically 25 to 35% too narrow, by our tests."], "caution": "Some of these results are doubtful; see the notes after them.", "structure": {"cell": {"a": 7.046, "b": 7.655, "c": 12.649, "beta": 122.91}, "sites": [["Na", "2a", 0, 0, 0], ["Na", "4e", 0.204, 0.0972, 0.7435], ["Y", "2d", 0.5, 0, 0.5], ["Br", "4e", 0.1058, 0.1786, 0.4288], ["Br", "4e", 0.2575, 0.688, 0.423], ["Br", "4e", 0.4077, 0.0574, 0.2574]], "relaxed_in": "r²SCAN+rVV10", "starting_structure": "a calculated one from the Materials Project"}, "values": {"electronic_permittivity": 3.03, "refractive_index": 1.74, "principal_refractive_indices": [1.736, 1.741, 1.748], "birefringence": 0.011, "reflectance_below_the_gap": 0.073, "electronic_polarisability_Å3_per_formula_unit": 27.6, "electronic_permittivity_tensor": [[3.02, 0, 0.02], [0, 3.03, 0], [0.02, 0, 3.05]], "born_charges_e": [{"site": "Na1", "mean": 1.22, "tensor": [[1.19, 0.09, -0.11], [-0.09, 1.26, 0.01], [0.11, 0.06, 1.21]]}, {"site": "Na2", "mean": 1.22, "tensor": [[1.2, 0, 0.06], [0.04, 1.26, 0.02], [-0.01, 0.1, 1.2]]}, {"site": "Y", "mean": 3.45, "tensor": [[3.45, 0.1, 0.11], [-0.02, 3.48, -0.06], [0.04, 0.05, 3.42]]}, {"site": "Br1", "mean": -1.17, "tensor": [[-1.45, 0.39, -0.16], [0.41, -1.17, 0.11], [-0.16, 0.07, -0.9]]}, {"site": "Br2", "mean": -1.21, "tensor": [[-1.06, -0.39, -0.16], [-0.4, -1.63, -0.31], [-0.17, -0.31, -0.93]]}, {"site": "Br3", "mean": -1.17, "tensor": [[-1.01, 0.06, 0.26], [0.09, -0.82, 0.16], [0.27, 0.14, -1.68]]}]}, "ground_state": {"method": "r²SCAN+rVV10", "program": "dft", "energy_above_hull_meV_per_atom": 7, "magnetic_order": "none"}, "notes_on_the_results": {"notes": ["Those differ slightly, which adds to the error of any difference between the runs, and can by itself fail a check.", "The field's k-mesh was a little too coarse. So HSE06's response is corrected by two thirds of the change that r²SCAN shows from that mesh to a converged one, since HSE06's electronic permittivity changed by about that share in our tests. Uncorrected, the mean electronic permittivity is 3.00."]}, "run_times": {"this_property": ["HSE06 single point (20 atoms, 4 k-points): 15 s on 16 vCPUs (Intel Xeon).", "HSE06 DFPT permittivity and Born charges with their ground state (20 atoms, 4 k-points): 14 min on 16 vCPUs (Intel Xeon).", "r²SCAN DFPT permittivity and Born charges with their ground state (20 atoms, 4 k-points): 59 s on 16 vCPUs (Intel Xeon).", "r²SCAN DFPT permittivity and Born charges with their ground state (20 atoms, 24 k-points, further k-points of its own for the field's response): 18 s on 16 vCPUs (AMD EPYC).", "Together these used 4.2 vCPU-hours."]}}